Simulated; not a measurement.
{"formula": "Tl4GeSiSe6", "space_group": "P1", "property": "band gap", "method": {"name": "HSE06, without phonons or spin–orbit coupling, but for the values that name the coupling", "program": "dft", "known_error": "In our tests on 150 semiconductors to which it gave 1 to 4 eV, HSE06 missed the measured gap by 0.3 eV on average, and was up to about 1 eV too narrow in ionic ones."}, "notes": ["HSE06's band edges were sought on its k-mesh, at points where the ground state's bands lie at or near their edges, and where its own levels pointed to a narrower gap. So a place that symmetry doesn't fix is usually taken from those bands, and is only rough.", "The change that spin–orbit coupling makes to the gap is from HSE06 made self-consistent with it.", "In our tests on 16 gaps under 4 eV, HSE06 with the coupling was 0.2 eV narrower than measured on average, and it can be 1 eV narrower in an ionic crystal.", "Coordinates of k are in the reciprocal axes of the conventional cell."], "structure": {"cell": {"a": 6.885, "b": 6.84, "c": 8.713, "alpha": 91.09, "beta": 68.76, "gamma": 66.8}, "sites": [["Tl", "1a", 0, 0, 0], ["Tl", "1a", 0.1368, 0.2649, 0.4369], ["Tl", "1a", 0.6326, 0.6215, 0.2258], ["Tl", "1a", 0.7756, 0.8828, 0.6642], ["Ge", "1a", 0.4544, 0.4885, 0.6471], ["Si", "1a", 0.3177, 0.3938, 0.0164], ["Se", "1a", 0.1142, 0.4689, 0.8451], ["Se", "1a", 0.1291, 0.6552, 0.2442], ["Se", "1a", 0.3674, 0.8394, 0.6001], ["Se", "1a", 0.3998, 0.0559, 0.0654], ["Se", "1a", 0.6528, 0.4087, 0.8332], ["Se", "1a", 0.6538, 0.2158, 0.413]], "relaxed_in": "r²SCAN+rVV10", "starting_structure": "a calculated one from the Open Quantum Materials Database"}, "values": {"band_gap_eV": 1.76, "gap_type": "indirect", "valence_top_at": "near k = (0.57, 0.37, −0.03)", "conduction_bottom_at": "near k = (0.01, −0.22, 0.53)", "least_direct_gap_eV": 1.91, "least_direct_gap_at": "zone-boundary point k = (0.5, 0.5, 0)", "band_gap_with_spin_orbit_eV": 1.68, "least_direct_gap_with_spin_orbit_eV": 1.81}, "ground_state": {"method": "r²SCAN+rVV10", "program": "dft", "energy_above_hull_meV_per_atom": 0, "band_gap_eV": 1.42, "band_gap_with_spin_orbit_eV": 1.35, "magnetic_order": "none"}, "run_times": {"this_property": ["HSE06 single point with band energies (12 atoms, 48 k-points, bands at 8 k-points): 43 s on 32 vCPUs (Intel Xeon).", "HSE06 single point with band energies (12 atoms, 12 k-points, bands at 3 k-points): 40 s on 16 vCPUs (Intel Xeon).", "HSE06+SOC single point with band energies (12 atoms, 12 k-points, bands at 3 k-points): 2.8 min on 32 vCPUs (Intel Xeon).", "Together these used 2.0 vCPU-hours."]}}